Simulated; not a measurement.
{"formula": "Sr2Ag3Zn2", "space_group": "C2/m", "property": "optical response and colour of a metal", "method": {"name": "r²SCAN", "program": "dft", "known_error": "In our tests on 21 metals, its reflectance near 633 nm missed the measured one by 4 percentage points in the median, but by 19 to 28 in copper, TiN and AuAl₂, and in an earlier test by 38 in VN."}, "notes": ["The spectrum is that of independent particles, without local fields or spin–orbit coupling. The free electrons' damping isn't calculated, but taken as 0.1 eV. The transitions between bands are smeared by 0.1 eV, and their lifetimes, which would smooth peaks and dips, are left out.", "A reflectance is a flat surface's at normal incidence, and the colour is that of its mirror reflection in daylight. They and ε are means over polarisations. The film is free-standing and has that mean ε, and the sunlight is AM1.5G. The sphere is far smaller than the wavelength, and a value for a range is a mean over photon energy.", "r²SCAN puts the filled d bands of Ag too high, so any transitions from them begin too low, in a true metal by some tenths of an eV.", "The lowest plasmon is taken as the first energy at which ε₁ rises through zero with an ε₂ under 2, or under 5 if that zero is sharp. The strongest peak of energy loss can lie far higher. Over 8 eV ε₁ often grazes zero, so the plasmon can be many eV wide, and another zero could have counted. Its energy hasn't been tested against measurement."], "structure": {"cell": {"a": 11.311, "b": 4.247, "c": 7.655, "beta": 115.83}, "sites": [["Sr", "4i", 0.3689, 0, 0.2411], ["Ag", "2a", 0, 0, 0], ["Ag", "4i", 0.1478, 0, 0.427], ["Zn", "4i", 0.3593, 0, 0.7934]], "relaxed_in": "r²SCAN", "starting_structure": "a calculated one from the Alexandria database"}, "values": {"unscreened_plasma_energy_of_free_electrons_eV": 4.69, "least_unscreened_plasma_energy_over_polarisations_eV": 3.74, "polarisation_of_plasmon_and_onset": "in the direction in which the crystal conducts best", "lowest_plasmon_eV": 8.54, "interband_onset_eV": null, "reflectance_percent": {"450 nm": 55, "550 nm": 60, "633 nm": 65, "650 nm": 66}, "permittivity_at_633_nm": {"ε1": -9.0, "ε2": 9.9}, "interband_ε2": {"0.5 eV": 58, "0.75 eV": 43, "1 eV": 33, "1.25 eV": 27, "1.5 eV": 16, "2 eV": 9.4, "3 eV": 6.1, "5 eV": 3.2}, "plasmonic_quality_−ε1/ε2_at_633_nm": 0.92, "colour_CIELAB": {"L*": 82, "a*": 1, "b*": 5, "C*": 5}, "sunlight_absorbed_by_an_opaque_piece_percent": 32, "daylight_through_a_10_nm_film_percent": 40, "width_of_hyperbolic_range_eV": 0.0, "absorption_of_a_small_sphere_in_water_um2_per_um3": {"400 to 700 nm": 28, "700 to 1350 nm": 5.0}, "mean_interband_ε2_from_800_to_2500_nm": 34}, "ground_state": {"method": "r²SCAN", "program": "dft", "energy_above_hull_meV_per_atom": 58, "magnetic_order": "none"}, "notes_on_the_results": {"notes": ["The free electrons' plasma energy is 4.69 eV (5.2 along b, 5.0 at 42° from c and 3.7 at 17° from a). The plasmon is given for light polarised in the direction in which the crystal conducts best. That polarisation's ε₁ first rises through zero at 4.95 eV, but with an ε₂ of 2.6 that is too damped to count as a plasmon. With such a loss a zero counts only if its width is under a fifth of its energy, and this one's width is 3.50 eV. The lowest zero that is sharp, or has little loss, is the plasmon at 8.54 eV.", "Up to 8 eV, the mean ε₂ of the transitions between bands has a local peak of 3.5 at 5.5 eV. For light polarised in the direction in which the crystal conducts best, the ε₂ of the transitions between bands is already over 1 at 0.3 eV, the lowest energy that is looked at, so no onset is given. A clear window, in which it stays under 1 just above the plasmon, is looked for only where the plasmon lies under 5 eV.", "At 633 nm, by axis, ε is −14 + 11i along b, −8.9 + 8.7i at 38° from c and −3.7 + 10i at 12° from a. Depending on the polarisation, the reflectance runs from 52 to 75%, a contrast of 23 points.", "Between 0.5 and 5 eV, a small sphere of it in water absorbs with its most prominent peak at 3.94 eV, where its cross-section for each volume is 119 μm² per μm³ and ε is −2.7 + 2.2i for the polarisation that absorbs most. The sphere's plasmon needs ε₁ near −3.5 and a small ε₂.", "From 4.76 eV to 6.77 eV, ε₁ is negative for one polarisation and positive for another. But to count as hyperbolic it has to be larger in size than ε₂ in both, and no such range is 0.05 eV wide. Within that stretch it comes nearest at 5.20 eV, where ε is −1.1 + 3.8i at 38° from c and 0.87 + 3.3i at 12° from a."]}, "run_times": {"this_property": ["r²SCAN single point with independent-particle optics (7 atoms, 400 k-points, 200-point k-mesh for the optics, 109 bands, k·p interpolation between the k-points): 75 s on 4 vCPUs (AMD EPYC)."]}}